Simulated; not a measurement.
{"formula": "Sc11Si10", "space_group": "I4/mmm", "property": "surface energy and work function", "of": {"face": "(1 1 0)", "terminations": ["Sc4Si8, with Si at 1.70 Å beneath it as cut", "Si, with 4 Sc at 0.10 Å beneath it as cut"]}, "method": {"name": "r²SCAN on a slab", "program": "dft", "known_error": "In our r²SCAN tests, work functions were 0.2 eV too low on average and up to 0.7 (37 faces of 16 crystals), and five elements' mean surface energies within 21% of measurement; compounds' are untested."}, "notes": ["The surface stress is rough: in our test on one face of a metal, it went from 0.8 to 1.9 N/m with the mesh and the thickness.", "The cut breaks 25.9 Sc–Si (2.62 to 3.07 Å), 20.4 Sc–Sc (3.40 to 3.67 Å) and 1.9 Si–Si (2.40 Å) bonds per nm², for the two new faces together.", "The slab's two sides differ, so its energy and stress are their means, and any pair of numbers is in the order of the terminations.", "The slab is bare and stoichiometric. A learned potential (PET-OMat) chose its cut and starting positions, from which r²SCAN relaxed it, with its middle held. A reconstruction may have been missed, and no other thickness was tried."], "values": {"mean_surface_energy_J_per_m2": 1.59, "work_function_eV": [4.06, 3.34], "mean_tensile_surface_stress_averaged_over_directions_N_per_m": 1.0, "outer_atoms_move_out_from_slab_middle_A": [{"Si": {"least": -0.29, "greatest": 0.05}, "Sc": -0.02}, {"Si": -0.09}]}, "structure": {"cell": {"a": 10.12, "c": 15.104}, "sites": [["Sc", "4e", 0, 0, 0.3371], ["Sc", "8h", 0.1812, 0.1812, 0], ["Sc", "16n", 0, 0.2517, 0.1883], ["Sc", "16n", 0, 0.3236, 0.3972], ["Si", "4d", 0, 0.5, 0.25], ["Si", "4e", 0, 0, 0.109], ["Si", "8h", 0.3813, 0.3813, 0], ["Si", "8i", 0.3667, 0, 0], ["Si", "16m", 0.2086, 0.2086, 0.3186]], "relaxed_in": "r²SCAN", "starting_structure": "a guess, made by putting other elements into another crystal's structure, and relaxing or resizing it with learned potentials", "slab": {"atoms": 84, "thickness_A": 14.3, "surface_cell": {"a": 10.4, "b": 10.4, "gamma": 93.1}}}, "ground_state": {"method": "r²SCAN", "program": "dft", "energy_above_hull_meV_per_atom": 51, "magnetic_order": "none"}, "notes_on_the_results": {"notes": ["Relaxing forms new Si–Si bonds of 2.44 Å in place of severed ones.", "Another cut of this face gives 1.52 J/m²."]}, "run_times": {"this_property": ["The learned potential PET-OMat, first guess at the structure, which DFT may not use (42 atoms): 9 s on 4 vCPUs (AMD EPYC).", "The learned potential PET-OMat, screening and relaxations of candidate slabs, 5 runs: from 58 s (at most 112 atoms, 1 face) to 4.9 min (at most 200 atoms, 8 faces) on 16 vCPUs, summing to 10 min.", "r²SCAN relaxation in a fixed cell, 6 runs (84 atoms, 16 k-points, cell with vacuum): from 79 s (7 steps) to 2.9 min (6 steps) on 16 vCPUs, summing to 12 min.", "r²SCAN single point, 9 runs: from 56 s (42 atoms, 324 k-points) to 3.0 min (84 atoms, 36 k-points, cell with vacuum) on 16 vCPUs, summing to 16 min.", "Together these used 10 vCPU-hours.", "These runs were for 6 cuts of its faces together."]}}